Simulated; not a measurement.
{"formula": "Sc3Fe2Ge4", "space_group": "P-1", "property": "orbital make-up of the electronic states", "method": {"name": "r²SCAN, with Löwdin's projections of the states", "program": "our DFT code", "known_error": "In our tests on 61 crystals, our DFT code and VASP agreed within 0.05 eV on a centre and 1 point on a share nine times in ten, but another choice of orbitals often changes a share by 10 to 60% of itself, and typically moves a centre by 0.1 eV, or by 0.3 for an early metal's d and 0.7 for a metal's p."}, "notes": ["Our DFT code projects the states on free atoms' orbitals, made orthogonal by Löwdin's method, and our own script averages over energy, so counts and shares are approximate.", "A shell's centre is the mean energy of the middle 80% of its filled states, over all its element's atoms, and its marks are the means around their 10% and 90% points. Its count includes its share of the bonds, so a formally empty shell has one too.", "Energies are from the Fermi level, and states are counted down to −12 eV, or −17 for Sc 3d, Ge 4s and Ge 4p. A shell may have gaps between its marks, so its centre is a mean and needn't be a level. Weight in a distant band can pull a mark far out, and the centre too.", "Densities of states are of both spins, and are converged to about 5%, except beside narrow peaks and in dips. Those at the Fermi level are averaged over about 0.1 eV, so beside a steep edge they take in its tail.", "The rest of the states lies in shells that aren't named, such as most elements' outer s, or in no orbital, as between the atoms. Most metals' empty p shells aren't projected on, so their neighbours' counts and shares take in part of that weight.", "The d shell of Sc is wide enough to take in part of the neighbours' states, so its weight in the filled states and at the Fermi level can be too high.", "The remaining notes are on the crystal's structure and ground state.", "r²SCAN puts the magnetic metals Cr, Fe and Co too low in energy beside many of their compounds, so one that has been made can seem unstable, most of all where that element is among its competing phases.", "r²SCAN can give a metal moments that are too large, or that the real one lacks, and can choose the wrong order."], "caution": "The crystal's structure or ground state is in some doubt; see the notes after the results.", "structure": {"cell": {"a": 3.947, "b": 5.659, "c": 7.779, "alpha": 108.16, "beta": 90.46, "gamma": 109.4}, "sites": [["Sc", "1a", 0, 0, 0], ["Sc", "2i", 0.3674, 0.7482, 0.305], ["Fe", "2i", 0.3365, 0.6037, 0.6183], ["Ge", "2i", 0.0568, 0.1502, 0.3914], ["Ge", "2i", 0.2996, 0.5901, 0.9248]], "relaxed_in": "r²SCAN", "starting_structure": "a calculated one from the Alexandria database"}, "values": {"filled_shells": {"Sc 3d": {"electrons_per_atom": 1.9, "centre_eV": -2.08, "lower_mark_eV": -6.6, "upper_mark_eV": -0.3}, "Fe 3d": {"electrons_per_atom": 6.8, "centre_eV": -2.65, "lower_mark_eV": -4.3, "upper_mark_eV": -0.7}, "Ge 4s": {"electrons_per_atom": 1.4, "centre_eV": -9.13, "lower_mark_eV": -11.0, "upper_mark_eV": -5.0}, "Ge 4p": {"electrons_per_atom": 3.2, "centre_eV": -3.25, "lower_mark_eV": -6.4, "upper_mark_eV": -1.1}}, "states_at_the_fermi_level_per_eV_per_atom": 0.4, "mean_states_per_eV_per_atom_in_ranges_from_the_fermi_level": {"−1.5 to 0 eV": 0.61, "−0.3 to 0 eV": 0.37, "0 to 0.3 eV": 0.43, "0 to 1.5 eV": 0.62}, "shares_at_the_fermi_level_percent": {"Sc 3d": 46, "Fe 3d": 32, "Ge 4p": 15, "Ge 4s": 1, "the rest": 6}, "states_at_the_fermi_level_per_eV_per_atom_of_its_element": {"Sc 3d": 0.56, "Fe 3d": 0.59, "Ge 4s": 0.011, "Ge 4p": 0.13}}, "ground_state": {"method": "r²SCAN", "program": "our DFT code", "energy_above_hull_meV_per_atom": 42, "magnetic_order": "antiferromagnetic"}, "notes_on_the_results": {"notes": ["Within 1.5 eV of the Fermi level the density of states, per eV and atom and averaged over about 0.1 eV, is highest (0.92) at +1.00 eV. Within 1.5 eV of the Fermi level it is lowest (0.36) at −0.20 eV.", "The remaining notes are on the crystal's structure and ground state.", "The crystal's relaxation began in space group C2/m with 9 atoms in the primitive cell, and didn't keep that symmetry.", "Against the structure on which the magnetic orders were first compared, the lowest one's relaxation strains the crystal by up to 2.8% and shifts atoms by up to 0.14 Å."]}, "run_times": {"this_property": ["Our DFT code, r²SCAN single point with density of states (18 atoms, 175 k-points, 1,053-point k-mesh for the density of states, spin-polarised): 2.8 min on 16 vCPUs (AMD EPYC)."]}}